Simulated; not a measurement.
{"formula": "Ca2Au4ZnGe3", "space_group": "P-4m2", "property": "electric field gradients and quadrupole couplings", "method": {"name": "r²SCAN", "program": "dft", "known_error": "These runs use's own PAW data, which differ from the ground state's."}, "notes": ["The gradients are for atoms at rest. Vzz is the tensor's principal value of largest size. A coupling is the size of eQVzz/h, for the isotope's tabulated quadrupole moment Q (Stone, IAEA, INDC(NDS)-0833, 2021). A site's number counts its element's sites in the structure's order.", "Spin–orbit coupling is left out, which can move the gradients at and beside Au. In our tests it moved some heavy elements' by next to nothing, and Bi's in Bi₂Se₃ by over half."], "caution": "Some of these results are doubtful; see the notes after them.", "structure": {"cell": {"a": 4.342, "c": 10.734}, "sites": [["Ca", "2g", 0, 0.5, 0.2444], ["Au", "1a", 0, 0, 0], ["Au", "1b", 0.5, 0.5, 0], ["Au", "2g", 0, 0.5, 0.6324], ["Zn", "1c", 0.5, 0.5, 0.5], ["Ge", "1d", 0, 0, 0.5], ["Ge", "2g", 0, 0.5, 0.8639]], "relaxed_in": "r²SCAN", "starting_structure": "a calculated one from the Alexandria database"}, "values": {"sites": {"Ca": {"Vzz_1e21_V_per_m2": 0.8, "asymmetry": 0.59, "isotope": "43Ca", "quadrupole_coupling_size_MHz": 0.793, "highest_NQR_line_MHz": 0.164}, "Au1": {"Vzz_1e21_V_per_m2": -3.75, "asymmetry": 0.0, "Vzz_axis": "along c", "isotope": "197Au", "quadrupole_coupling_size_MHz": 49.5, "highest_NQR_line_MHz": 24.8}, "Au2": {"Vzz_1e21_V_per_m2": -2.61, "asymmetry": 0.0, "Vzz_axis": "along c", "isotope": "197Au", "quadrupole_coupling_size_MHz": 34.5, "highest_NQR_line_MHz": 17.2}, "Au3": {"Vzz_1e21_V_per_m2": 13.5, "asymmetry": 0.03, "Vzz_axis": "at right angles to c", "isotope": "197Au", "quadrupole_coupling_size_MHz": 178, "highest_NQR_line_MHz": 89.1}, "Zn": {"Vzz_1e21_V_per_m2": -0.6, "asymmetry": 0.0, "isotope": "67Zn", "quadrupole_coupling_size_MHz": 1.76, "highest_NQR_line_MHz": 0.529}, "Ge1": {"Vzz_1e21_V_per_m2": -1.53, "asymmetry": 0.0, "isotope": "73Ge", "quadrupole_coupling_size_MHz": 7.24, "highest_NQR_line_MHz": 1.21}, "Ge2": {"Vzz_1e21_V_per_m2": -0.55, "asymmetry": 0.92, "isotope": "73Ge", "quadrupole_coupling_size_MHz": 2.6, "highest_NQR_line_MHz": 0.402}}}, "ground_state": {"method": "r²SCAN", "program": "dft", "energy_above_hull_meV_per_atom": 45, "magnetic_order": "none"}, "notes_on_the_results": {"notes": ["At Au1, a coarser mesh of k-points changes the gradient by 8%.", "At Au2, a coarser mesh of k-points changes the gradient by 7%.", "By Löwdin's projections in the DFT code, Au1's d orbitals hold 9.62 electrons, and dxy + dx²−y² − (dxz + dyz)/2 − dz² is +0.02, with z along the axis of Vzz; Au2's d orbitals hold 9.61 electrons, and dxy + dx²−y² − (dxz + dyz)/2 − dz² is +0.03, with z along the axis of Vzz; Au3's d orbitals hold 9.61 electrons, and dxy + dx²−y² − (dxz + dyz)/2 − dz² is −0.04, with z along the axis of Vzz. These counts move charge from anions to cations, so they compare only between sites with like neighbours, and to about 0.03 electron. A positive imbalance makes Vzz more positive, but uneven p orbitals, which aren't counted, often outweigh it.", "The gradient at Au1, Au2 and Au3 is less sure than the known error says. Those of linear gold(I) were 11 to 38% too small, and those of square-planar gold(III) up to 1.9 mm/s off, most of all where the measured one is near zero.", "At Ca, Zn, Ge1 and Ge2, a coarser mesh of k-points may change the gradient by up to a quarter, or by 0.04 × 10²¹ V/m² where it is small.", "Where the asymmetry is near 1, Vzz's sign and axis say little."]}, "run_times": {"this_property": ["r²SCAN single point with electric field gradients (10 atoms, 1,960 k-points): 74 s on 4 vCPUs (AMD EPYC).", "r²SCAN single point with electric field gradients on a coarser k-mesh as a check (10 atoms, 968 k-points): 87 s on 4 vCPUs (Intel Xeon).", "r²SCAN single point (10 atoms, 432 k-points): 56 s on 4 vCPUs (Intel Xeon).", "Together these used 14 vCPU-minutes."]}}